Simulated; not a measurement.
{"formula": "Sr2GaTiO6", "space_group": "Fm-3m", "property": "magnetocrystalline anisotropy and orbital moments", "method": {"name": "r²SCAN with spin–orbit coupling, by second variation with a local stand-in for r²SCAN's exchange–correlation kernel in the spins' response", "program": "dft", "known_error": "On 20 ferromagnetic metals in our tests, given their measured structures and orders, it had the measured easy direction for 15 and the anisotropy constant within a factor of two for 10, but another order can reverse its sign."}, "notes": ["These values belong to the calculated collinear order, which may well not be the real one, and another order would have others.", "The finest k-mesh has 343 points, with 76 empty bands and a smearing of 0.1 eV.", "By its cubic symmetry the crystal has no anisotropy of second order.", "The remaining notes are on the crystal's structure and ground state.", "r²SCAN can give a metal moments that are too large, or that the real one lacks, and can choose the wrong order."], "caution": "The crystal's structure or ground state is in some doubt; see the notes after the results.", "structure": {"cell": {"a": 7.812}, "sites": [["Sr", "8c", 0.25, 0.25, 0.25], ["Ga", "4a", 0, 0, 0], ["Ti", "4b", 0.5, 0.5, 0.5], ["O", "24e", 0.2511, 0, 0]], "relaxed_in": "r²SCAN", "starting_structure": "a calculated one from the Alexandria database"}, "values": {"anisotropy_constant_MJ_per_m3": null}, "ground_state": {"method": "r²SCAN", "program": "dft", "energy_above_hull_meV_per_atom": 69, "magnetic_order": "ferromagnetic", "kind_of_order_is_decided_in_this_method": false}, "notes_on_the_results": {"notes": ["None of the figures below is given as a value, since it is an oxide or a halide that comes out as a metal, which is often false and then spoils the anisotropy.", "Spin–orbit coupling is added to the collinear state by second variation. In r²SCAN the spin moments within atomic spheres are Ti −0.04, O 0.17 μB. The net spin moment gives μ₀M = 0.10 T.", "Orbital moments within atomic spheres are all under 0.002 μB.", "The remaining notes are on the crystal's structure and ground state.", "The magnetic order is undecided, since the lowest states are too close to rank with confidence.", "The crystal's carriers and moments are those of holes in its anions' p bands. A functional without exact exchange spreads such holes too far, and so can a hybrid on the same symmetric structure. A real crystal would probably trap them, on single anions or in bonds between two, and not be a magnetic metal."]}, "run_times": {"this_property": ["r²SCAN single point with force-theorem magnetic anisotropy (10 atoms, 7×7×7 k-mesh, spin-polarised): 40 s on 4 vCPUs (Intel Xeon)."]}}